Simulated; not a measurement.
{"formula": "CuP10", "space_group": "P-1", "property": "point defect", "of": {"defect": "As on P's site", "site": ["P", "2i", 0.1725, 0.1276, 0.0086]}, "method": {"name": "r²SCAN+rVV10 supercell at one k-point, searched from several starting structures in PBEsol, corrected for its size, and set against HSE06's band edges", "program": "VASP 6.6.1, with our DFT code for the band edges and the permittivity, and pydefect 0.10.1 for the correction"}, "notes": ["An electron that might trap itself beside it wasn't sought. Only the nearest neighbours are listed, so longer bonds may be left out.", "The remaining notes are on the crystal's structure and ground state.", "The gap in r²SCAN+rVV10 is typically 20 to 30% too narrow, by our tests."], "structure": {"cell": {"a": 7.114, "b": 11.495, "c": 11.83, "alpha": 68.08, "beta": 83.5, "gamma": 84.02}, "sites": [["Cu", "2i", 0.2294, 0.1176, 0.468], ["Cu", "2i", 0.2262, 0.823, 0.7524], ["P", "2i", 0.0542, 0.3203, 0.9201], ["P", "2i", 0.0547, 0.5482, 0.6916], ["P", "2i", 0.0619, 0.8305, 0.462], ["P", "2i", 0.0672, 0.1018, 0.2005], ["P", "2i", 0.1626, 0.8968, 0.2638], ["P", "2i", 0.1672, 0.6307, 0.5004], ["P", "2i", 0.1725, 0.1276, 0.0086], ["P", "2i", 0.1848, 0.355, 0.7338], ["P", "2i", 0.2258, 0.4393, 0.9776], ["P", "2i", 0.2491, 0.2044, 0.259], ["P", "2i", 0.2504, 0.9054, 0.5453], ["P", "2i", 0.239, 0.6117, 0.795], ["P", "2i", 0.4796, 0.4271, 0.2918], ["P", "2i", 0.4892, 0.6497, 0.0567], ["P", "2i", 0.4766, 0.9063, 0.2677], ["P", "2i", 0.4881, 0.1594, 0.5327], ["P", "2i", 0.4794, 0.6381, 0.5127], ["P", "2i", 0.4849, 0.1471, 0.0131], ["P", "2i", 0.4925, 0.8862, 0.7923], ["P", "2i", 0.5002, 0.6278, 0.2487]], "relaxed_in": "r²SCAN+rVV10", "starting_structure": "a calculated one from the Materials Project"}, "values": {"host_band_gap_eV": 1.67, "stable_charges": [0], "transition_levels": [], "formation_energy_with_fermi_level_at_valence_band_top_eV": {"0": 0.0}, "formation_energy_with_fermi_level_in_mid_gap_eV": 0.0, "growth_for_these_energies": {"favours_the_defect": "most", "chemical_potentials_from_elements_at_0_K_eV": {"As": 0.0, "P": -0.01}, "in_equilibrium_with": ["elemental As", "solid Cu₂P₇ from the Materials Project"]}}, "ground_state": {"method": "r²SCAN+rVV10", "program": "our DFT code", "energy_above_hull_meV_per_atom": 0, "magnetic_order": "none"}, "notes_on_the_results": {"notes": ["Charges from +2 to −2 were calculated, in a supercell of 88 atoms whose images lie 12.9 Å apart. There, at one mean-value k-point, away from Γ, VASP relaxed 15 defect structures with PBEsol, and then, with r²SCAN+rVV10, the best at each charge that the defect held. A relaxation stops, often at its first step in the second functional, once it is predicted to gain under 4 meV more in the first or 8 meV in the second, and that gain is counted. One that runs out of steps may have up to 50 meV left. The size correction (after Kumagai and Oba) uses a static permittivity of 7.8 to 12.4 by axis. Of three sites it is on the one that is lowest at a charge of 0, by 0.06 and 0.36 eV in PBEsol. Its other charges were started only there, and on another site its levels may differ. Of the 20 sites that P has, only three were calculated.", "Aligned by the mean electrostatic potential, HSE06's valence-band top lies 0.31 eV below r²SCAN+rVV10's, and its conduction-band bottom 0.20 eV above r²SCAN+rVV10's, whose gap is 1.15 eV with the supercell's settings. Unless it is said below, a deep level stays put while those edges move, so its depth changes by that edge's shift.", "The defect is neutral at every Fermi level, with no level in the gap.", "At a charge of 0, it has 3 P at 2.31 to 2.40 Å, where P had 3 P at 2.19 to 2.27 Å."], "on_the_method": {"known_error": "This sort of defect wasn't checked systematically, but donors' levels deeper than 0.1 eV were 0.4 eV from measured ones on average, and anion vacancies' 0.6 eV; formation energies were 0.5 eV off for Schottky and Frenkel pairs, nearly all in halides, and a like calculation of neutral oxygen vacancies was 0.8 eV off."}}, "run_times": {"this_property": ["Our DFT code, r²SCAN single point, 2 runs (44 atoms): 15 s (12 k-points) and 27 s (54 k-points) on 16 vCPUs (AMD EPYC).", "Our DFT code, r²SCAN single point with band energies, 3 runs (44 atoms, 12 k-points): from 28 s (bands at 45 k-points) to 51 s (bands at 84 k-points) on 16 vCPUs (AMD EPYC), summing to 1.9 min.", "Our DFT code, HSE06 single point with band energies (44 atoms, 8 k-points, bands at 5 k-points): 7.0 min on 32 vCPUs (AMD EPYC).", "Our DFT code, r²SCAN single point with band energies (44 atoms, 24 k-points, bands at 4 k-points): 15 s on 16 vCPUs (AMD EPYC).", "Our DFT code, r²SCAN DFPT Γ-point phonons, permittivity and Born charges with their ground state (44 atoms, 36 k-points, further k-points of its own for the field's response): 10 min on 16 vCPUs (AMD EPYC).", "pydefect, finite-size charge corrections, 11 runs: 2 to 3 s each on 4 vCPUs (AMD EPYC), summing to 25 s.", "Its runs, timed or not, include those on the perfect crystal, and any on an element, but not those behind its hull of competing phases."]}}